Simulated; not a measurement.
{"formula": "Pt14CuGe", "space_group": "Cmmm", "property": "relaxed structure and formation energy", "method": {"name": "r²SCAN", "program": "our DFT code", "known_error": "On alloys and other crystals with few anions or none in our tests, it missed measured formation enthalpies by 0.05 eV per atom and volumes by 1.5% on average. Its competing phases and elements may have used any of our builds. Put on one zero, their energies agreed within 0.13 meV per atom in nine of ten, but about one magnetic run in fifty ended in another state."}, "notes": ["The values with spin–orbit coupling rest on a further run, with no atom moved. All the others leave it out. In our tests on six compounds, our DFT code and VASP differed by 0.01 eV per atom on average in the coupling's effect on the formation energy.", "The hull is built from a list of measured and predicted phases of these elements, in the same method. Most of those were relaxed by a learned potential and then loosely by DFT, which in a few left the potential's cell as it was.", "In our tests the cohesive energies of 22 transition metals missed by 0.4 eV per atom on average, and a compound carries its elements' errors in proportion.", "The states at the Fermi level are averaged over about 0.1 eV.", "A label such as Pt1 counts that element's sites, in the structure's order.", "The formation energy is relative to fcc Pt, fcc Cu and diamond Ge.", "Our list of phases has no other structure of this formula, so none was compared."], "values": {"formation_energy_eV_per_atom": -0.077, "energy_above_hull_meV_per_atom": 45, "cohesive_energy_eV_per_atom": 5.53, "band_gap_eV": 0.0, "states_at_fermi_level_per_eV_per_atom": 0.86, "unenhanced_sommerfeld_coefficient_mJ_per_K2_per_mol_of_atoms": 2.02, "density_g_per_cm3": 19.56, "volume_Å3_per_atom": 15.22, "magnetic_order": "none", "formation_energy_with_spin_orbit_eV_per_atom": -0.061, "band_gap_with_spin_orbit_eV": 0.0, "states_at_fermi_level_with_spin_orbit_per_eV_per_atom": 0.85, "dimensions_of_bonding": 3, "is_polar": false, "nearest_neighbours_Å": {"Pt–Ge": 2.6, "Pt–Cu": 2.61, "Pt–Pt": 2.7}, "neighbours": {"Pt1 and Pt2": "10 Pt at 2.72 to 2.85 Å", "Pt3 and Pt5": "10 Pt at 2.72 to 2.75 Å", "Pt4": "6 Pt at 2.72 Å, 2 Ge at 2.73 Å and 2 Cu at 2.73 Å", "Pt6": "1 Ge at 2.60 Å, 1 Cu at 2.61 Å and 8 Pt at 2.70 to 2.85 Å", "Cu": "8 Pt (4 at 2.61 and 4 at 2.73 Å) and 2 Ge at 2.72 Å", "Ge": "8 Pt (4 at 2.60 and 4 at 2.73 Å) and 2 Cu at 2.72 Å"}, "lowest_mixture_of_other_formulas": [{"formula": "Pt7Cu", "space_group": "Fm-3m", "share_of_atoms": 0.5, "formation_energy_eV_per_atom": -0.082, "structure_is_from": "the Materials Project"}, {"formula": "Pt", "share_of_atoms": 0.312}, {"formula": "Pt2Ge", "space_group": "I4/mmm", "share_of_atoms": 0.188, "formation_energy_eV_per_atom": -0.428, "structure_is_by_analogy": true}], "energy_above_that_mixture_meV_per_atom": 45}, "structure": {"cell": {"a": 5.45, "b": 9.46, "c": 9.444}, "sites": [["Pt", "2a", 0, 0, 0], ["Pt", "2b", 0.5, 0, 0], ["Pt", "4e", 0.25, 0.25, 0], ["Pt", "4f", 0.25, 0.25, 0.5], ["Pt", "8n", 0, 0.2525, 0.2508], ["Pt", "8o", 0.2478, 0, 0.2647], ["Cu", "2c", 0.5, 0, 0.5], ["Ge", "2d", 0, 0, 0.5]], "relaxed_in": "r²SCAN", "before_relaxation": {"source": "a guess, made by putting other elements into a known structure and scaling its cell", "space_group": "Amm2", "cell": {"a": 9.129, "b": 5.617, "c": 9.571}, "sites": [["Pt", "2a", 0, 0, 0], ["Pt", "2a", 0, 0, 0.4994], ["Pt", "4c", 0.2481, 0, 0.6701], ["Pt", "4c", 0.2512, 0, 0.1714], ["Pt", "4d", 0, 0.2491, 0.2502], ["Pt", "4e", 0.5, 0.2499, 0.5946], ["Pt", "8f", 0.2546, 0.2481, 0.4197], ["Cu", "2b", 0.5, 0, 0.3423], ["Ge", "2b", 0.5, 0, 0.8427]]}}, "notes_on_the_results": {"notes": ["DFT reaches this structure both by itself and after a learned potential has taken the relaxation's first steps. No distortion of lower symmetry was looked for, except any that an order of spins or orbitals brings, so the crystal may be unstable against one.", "The crystal's relaxation began in space group Amm2 with 16 atoms in the primitive cell, and ended within 0.03 Å of the higher symmetry of space group Cmmm.", "No lower state came from starting with parallel or opposed spins."]}, "run_times": {"relaxation_and_ground_state": ["The learned potential PET-MAD, first guess at the structure, which DFT may not use (16 atoms): 15 s on 4 vCPUs (AMD EPYC).", "Our DFT code, r²SCAN single point, 3 runs (16 atoms): from 37 s (144 k-points, light settings) to 73 s (48 k-points, spin-polarised) on 4 vCPUs (Intel Xeon), summing to 3.0 min.", "Our DFT code, r²SCAN single point, 11 runs (16 atoms, 144 k-points, spin-polarised, light settings): 15 to 46 s each on 16 vCPUs, summing to 4.8 min.", "Our DFT code, r²SCAN relaxation, 4 runs (16 atoms): from 23 s (180 k-points, 6 steps) to 97 s (864 k-points, 4 steps) on 16 vCPUs, summing to 2.9 min.", "Our DFT code, r²SCAN single point with band energies (16 atoms, 180 k-points, bands at 154 k-points): 28 s on 16 vCPUs (AMD EPYC).", "Our DFT code, r²SCAN single point with density of states (16 atoms, 81 k-points, 648-point k-mesh for the density of states): 24 s on 16 vCPUs (Intel Xeon).", "Our DFT code, r²SCAN+SOC single point with density of states (16 atoms, 81 k-points, 648-point k-mesh for the density of states): 3.1 min on 16 vCPUs (Intel Xeon).", "Together these used 3.3 vCPU-hours."]}}